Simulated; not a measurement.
{"material": "amorphous SiO₂/largely crystalline HfO₂ with an oxide layer of 50% Hg and 50% Mo", "family": "dipole layers between amorphous silica and largely crystalline hafnia", "design": {"dopant": "Mo", "codopant": "Hg", "share": 50}, "added_cations_1e14_per_cm2": {"Hg": 3.63, "Mo": 3.63}, "method": "Learned potentials made this structure. NEP89 quenched the two films, and PET-MAD relaxed them, and then, with every mass set to 25 u, melted the middle of the stack at 5000 K, held it at 3200 K for 4.5 ps, cooled it to 1400 K in 9 ps and then to 100 K, and relaxed it. r²SCAN at 500 eV (PAW, Γ point, dipole correction) then relaxed it for up to 12 steps, towards 0.12 eV/Å. Atoms tagged 0 stayed where the potentials put them, and those tagged 2 moved as one body. The undoped stacks' and crystalline oxides' values were calculated beforehand in the DFT code, with the same PAW files. A threshold shift is the vacuum step of a blank, which is the same stack with a layer of HfO₂, less this stack's.", "check_against_measurements": "This method missed its check: for six elements, differences between mean shifts were 0.32 V off, where 0.25 was allowed and predicting no change gives 0.44. That supports a large change's direction, and not its size. The other quantities are unchecked. No measured shift was compared for Hg. No measured shift was compared for Mo.", "limits": "There is no silicon channel, gate metal or fixed charge, and the layer was put at the interface by hand. The potentials have no explicit long-range electrostatics. PET-MAD's energies favour large dipoles more than r²SCAN's do, so it probably exaggerates differences between layers. The slab's free faces can set its gap. The melt's height is fixed by an assumed volume for each oxide, which the added thickness mostly repeats.", "note": "This is one small glass. Its step scatters from glass to glass by 0.6 to 1.2 V, depending on the layer, so only the mean of many is a prediction. A state's shares are as the DFT code divides it among the atoms, and another division would give other shares.", "zero_of_the_shifts": "The blank only adds HfO₂ to HfO₂, which should shift nothing, yet its vacuum step lies 0.26 ± 0.05 V from that of the stack with no layer, for an unknown cause. So the zero of these shifts is unsure by about that much, and those from the blank were mostly more negative than the measured ones.", "threshold_shift_of_all_cells_V": {"mean": -0.669, "standard_error": 0.073, "cells": 98, "mean_from_the_stack_with_no_layer": -0.416}, "r2SCAN": {"vacuum_step_hafnia_less_silica_eV": -0.178, "slab_gap_eV": 1.464, "highest_filled_state_shares": {"O": 0.96, "Si": 0.0, "Hf": 0.04, "Mo": 0.0, "Hg": 0.0}, "lowest_empty_state_shares": {"O": 0.43, "Si": 0.0, "Hf": 0.03, "Mo": 0.05, "Hg": 0.5}, "threshold_shift_V": -0.829, "largest_force_left_eV_per_angstrom": 1.232, "dopants": {"Hg": {"effective_coordination_number": 2.43, "oxygen_bond_angstrom": 2.104, "share_of_its_oxygens_on_Si": 0.1, "share_of_its_oxygens_on_Hf": 0.6}, "Mo": {"effective_coordination_number": 3.94, "oxygen_bond_angstrom": 1.806, "share_of_its_oxygens_on_Si": 0.05, "share_of_its_oxygens_on_Hf": 0.53}}, "Si_O_Si_bridges": 47, "oxygens_on_one_Si": 2, "O_O_bonds": 0}, "structure_from_the_learned_potentials": {"cell_angstrom": [10.5, 10.5, 30.0], "elements": "O Si O Si O O O O O O Si O Si O O O O Si O Si O O O Si O O Si O O O O Si Si Si O O Si O Si O O O O O O O Si Si Si O Si O Si Si O Si O O O O Si O Si Si O O O O O O Si O O Hf O O Hf Hf Hf Hf O Hf O O Hf O Hf Hf Hf Hf O Hf O O O Hf O O Hf Hf O O O O O O O O O O O Hf Hf O O O O O Hf O Hf Hf O Hf Hf O O O Hf O O O O O O O Hf O O O O O O O Mo O O Hg O O O O O O Hg Mo O Mo Hg O O O Mo Hg O O O O", "tags": "011100111010010010100100011001100000111000110001110100000111101111111011211212222112122221111221122112222122121211212221211211122221121111121211111111111111111111111111", "positions_angstrom": [[3.092, 1.121, 7.612], [0.331, 8.642, 11.416], [5.386, 5.853, 9.724], [5.859, 9.073, 10.871], [2.183, 6.984, 5.82], [3.866, 6.94, 7.861], [1.692, 2.194, 9.638], [10.218, 8.198, 9.97], [2.759, 0.791, 11.592], [9.058, 6.115, 8.53], [2.85, 9.901, 10.75], [5.565, 9.463, 7.453], [1.804, 0.98, 8.577], [0.221, 5.742, 10.505], [3.583, 2.873, 5.797], [0.832, 9.074, 6.459], [9.325, 1.398, 10.026], [8.568, 6.41, 7.019], [2.013, 10.1, 9.38], [7.041, 9.083, 8.015], [3.903, 4.361, 8.094], [10.44, 7.485, 12.482], [1.005, 6.893, 8.132], [4.42, 4.039, 6.58], [9.868, 6.897, 6.13], [5.502, 7.688, 11.62], [6.917, 2.009, 12.052], [9.535, 0.22, 5.451], [8.294, 2.97, 8.08], [0.458, 2.021, 11.993], [4.395, 9.626, 10.435], [8.001, 0.454, 5.983], [0.483, 0.132, 6.185], [3.167, 1.306, 6.006], [6.786, 10.088, 5.246], [8.024, 4.979, 6.396], [2.979, 5.0, 11.673], [7.214, 5.827, 11.599], [8.178, 4.574, 11.899], [7.524, 7.674, 7.261], [7.779, 2.079, 5.805], [0.487, 0.898, 7.632], [6.863, 8.891, 9.597], [6.365, 5.489, 17.297], [7.997, 10.326, 7.513], [5.934, 3.531, 6.787], [3.774, 6.914, 6.216], [8.268, 2.593, 9.656], [1.91, 2.132, 11.248], [1.97, 8.749, 11.485], [7.532, 3.424, 6.729], [4.499, 5.329, 12.154], [3.947, 5.738, 8.968], [5.308, 9.598, 5.856], [4.627, 8.132, 5.505], [0.841, 7.464, 6.608], [4.285, 0.281, 5.439], [6.87, 2.092, 10.402], [6.627, 9.999, 11.928], [10.15, 10.04, 11.821], [9.69, 1.066, 11.58], [4.343, 5.45, 5.752], [10.368, 6.72, 9.281], [5.66, 6.123, 11.311], [8.688, 3.905, 10.508], [1.751, 5.561, 12.58], [2.778, 3.392, 11.711], [2.86, 5.631, 10.161], [8.372, 1.326, 12.492], [1.712, 0.873, 5.374], [0.236, 5.925, 12.128], [7.148, 8.26, 17.475], [3.773, 3.137, 22.748], [6.632, 8.432, 19.515], [2.601, 3.146, 19.207], [8.973, 8.384, 24.702], [1.296, 4.828, 19.582], [10.27, 3.132, 24.33], [2.359, 8.385, 23.23], [5.022, 3.133, 24.332], [6.494, 10.133, 22.94], [6.716, 1.378, 19.261], [5.566, 10.155, 19.151], [9.022, 6.632, 22.745], [9.505, 10.065, 20.698], [8.973, 1.386, 24.702], [10.27, 6.632, 24.33], [10.271, 10.132, 24.331], [7.607, 1.383, 23.227], [9.264, 3.12, 20.599], [2.639, 8.473, 20.963], [4.062, 3.092, 20.584], [10.364, 8.208, 20.678], [9.022, 10.132, 22.745], [3.724, 8.386, 24.706], [6.637, 4.743, 19.27], [2.477, 6.512, 19.11], [3.724, 4.89, 24.706], [2.358, 4.886, 23.231], [3.865, 6.786, 20.607], [4.49, 2.787, 15.2], [0.914, 4.883, 24.753], [3.724, 1.386, 24.705], [8.974, 4.884, 24.703], [1.245, 6.635, 22.942], [5.166, 8.384, 20.961], [9.024, 3.133, 22.744], [6.167, 8.382, 24.75], [10.462, 1.428, 20.694], [6.495, 3.132, 22.942], [5.742, 0.338, 15.154], [5.021, 10.132, 24.332], [1.005, 8.122, 18.864], [7.901, 8.387, 21.166], [6.166, 1.383, 24.753], [9.52, 5.022, 12.71], [1.244, 3.133, 22.943], [1.245, 10.135, 22.942], [7.608, 4.883, 23.227], [5.194, 1.409, 20.908], [2.357, 1.384, 23.231], [9.177, 6.541, 20.625], [10.46, 6.325, 18.98], [7.607, 8.384, 23.227], [4.029, 10.241, 20.605], [2.613, 4.919, 21.15], [7.93, 1.367, 21.003], [3.773, 10.134, 22.747], [5.021, 6.632, 24.331], [6.494, 6.632, 22.94], [3.773, 6.636, 22.746], [7.609, 6.571, 19.362], [8.108, 8.527, 15.301], [0.916, 8.383, 24.754], [7.48, 0.933, 17.394], [2.642, 1.402, 21.171], [8.55, 9.697, 17.036], [7.822, 4.772, 21.097], [7.956, 3.198, 19.058], [0.916, 1.382, 24.754], [10.379, 4.855, 21.039], [6.166, 4.882, 24.752], [5.066, 4.996, 20.525], [4.934, 7.198, 18.79], [1.419, 1.411, 19.184], [8.233, 9.904, 19.175], [7.212, 3.516, 12.649], [6.534, 3.808, 15.807], [9.638, 0.351, 15.552], [0.97, 1.412, 17.525], [3.313, 5.729, 16.618], [8.874, 6.083, 16.331], [0.18, 3.214, 19.094], [3.0, 0.461, 14.485], [7.384, 9.181, 13.606], [3.839, 7.237, 17.216], [4.933, 7.843, 16.027], [7.338, 6.767, 16.174], [8.472, 2.158, 15.636], [10.184, 8.745, 17.526], [6.779, 6.274, 14.606], [2.992, 0.503, 18.934], [4.595, 1.292, 14.352], [1.114, 0.369, 15.24], [5.47, 1.662, 12.706], [2.476, 8.44, 17.37], [0.729, 10.117, 19.479], [5.461, 2.993, 18.978]]}, "structure_after_r2SCAN": {"cell_angstrom": [10.5, 10.5, 30.0], "elements": "O Si O Si O O O O O O Si O Si O O O O Si O Si O O O Si O O Si O O O O Si Si Si O O Si O Si O O O O O O O Si Si Si O Si O Si Si O Si O O O O Si O Si Si O O O O O O Si O O Hf O O Hf Hf Hf Hf O Hf O O Hf O Hf Hf Hf Hf O Hf O O O Hf O O Hf Hf O O O O O O O O O O O Hf Hf O O O O O Hf O Hf Hf O Hf Hf O O O Hf O O O O O O O Hf O O O O O O O Mo O O Hg O O O O O O Hg Mo O Mo Hg O O O Mo Hg O O O O", "tags": "011100111010010010100100011001100000111000110001110100000111101111111011211212222112122221111221122112222122121211212221211211122221121111121211111111111111111111111111", "positions_angstrom": [[3.092, 1.121, 7.612], [0.399, 8.66, 11.384], [5.399, 5.854, 9.7], [5.897, 9.07, 10.888], [2.183, 6.984, 5.82], [3.866, 6.94, 7.861], [1.73, 2.206, 9.625], [10.237, 8.213, 9.958], [2.786, 0.796, 11.593], [9.058, 6.115, 8.53], [2.904, 9.912, 10.742], [5.565, 9.463, 7.453], [1.804, 0.98, 8.577], [0.269, 5.76, 10.498], [3.583, 2.873, 5.797], [0.832, 9.074, 6.459], [9.404, 1.447, 10.023], [8.568, 6.41, 7.019], [2.05, 10.109, 9.38], [7.041, 9.083, 8.015], [3.903, 4.361, 8.094], [10.497, 7.512, 12.453], [1.005, 6.893, 8.132], [4.42, 4.039, 6.58], [9.868, 6.897, 6.13], [5.504, 7.681, 11.611], [7.077, 2.079, 12.072], [9.535, 0.22, 5.451], [8.294, 2.97, 8.08], [0.536, 2.083, 11.987], [4.458, 9.678, 10.44], [8.001, 0.454, 5.983], [0.483, 0.132, 6.185], [3.167, 1.306, 6.006], [6.786, 10.088, 5.246], [8.024, 4.979, 6.396], [3.039, 5.013, 11.676], [7.259, 5.831, 11.542], [8.262, 4.629, 11.906], [7.524, 7.674, 7.261], [7.779, 2.079, 5.805], [0.487, 0.898, 7.632], [6.88, 8.866, 9.594], [7.276, 5.625, 16.966], [7.997, 10.326, 7.513], [5.934, 3.531, 6.787], [3.774, 6.914, 6.216], [8.338, 2.632, 9.663], [1.979, 2.156, 11.231], [2.037, 8.735, 11.452], [7.532, 3.424, 6.729], [4.565, 5.328, 12.149], [3.947, 5.738, 8.968], [5.308, 9.598, 5.856], [4.627, 8.132, 5.505], [0.841, 7.464, 6.608], [4.285, 0.281, 5.439], [6.956, 2.145, 10.433], [6.694, 9.948, 11.963], [10.259, 10.08, 11.777], [9.795, 1.109, 11.573], [4.343, 5.45, 5.752], [10.368, 6.729, 9.28], [5.704, 6.13, 11.277], [8.759, 3.945, 10.51], [1.818, 5.58, 12.588], [2.859, 3.407, 11.691], [2.883, 5.651, 10.173], [8.477, 1.332, 12.491], [1.712, 0.873, 5.374], [0.311, 5.955, 12.12], [8.034, 8.587, 17.104], [4.835, 3.562, 22.402], [7.629, 8.833, 19.167], [3.629, 3.588, 18.796], [10.036, 8.808, 24.357], [2.314, 5.25, 19.199], [11.332, 3.557, 23.985], [3.421, 8.81, 22.884], [6.084, 3.558, 23.986], [7.556, 10.558, 22.594], [7.665, 1.717, 19.08], [6.549, 10.551, 18.82], [10.085, 7.057, 22.399], [10.486, 10.466, 20.32], [10.035, 1.81, 24.356], [11.332, 7.057, 23.984], [11.334, 10.556, 23.986], [8.669, 1.808, 22.881], [10.343, 3.508, 20.268], [3.71, 8.94, 20.669], [4.995, 3.515, 20.265], [11.384, 8.605, 20.249], [10.084, 10.556, 22.399], [4.786, 8.81, 24.36], [7.685, 5.147, 19.051], [3.402, 7.014, 18.819], [4.786, 5.314, 24.361], [3.42, 5.311, 22.885], [4.844, 7.22, 20.309], [4.788, 2.661, 15.347], [1.976, 5.308, 24.407], [4.786, 1.811, 24.359], [10.036, 5.309, 24.357], [2.307, 7.06, 22.596], [6.21, 8.753, 20.59], [10.086, 3.558, 22.398], [7.229, 8.807, 24.405], [11.52, 1.815, 20.313], [7.558, 3.557, 22.596], [6.324, 0.29, 15.06], [6.084, 10.557, 23.986], [1.875, 8.512, 18.382], [8.96, 8.838, 20.757], [7.228, 1.807, 24.407], [9.608, 5.05, 12.714], [2.307, 3.558, 22.597], [2.307, 10.56, 22.597], [8.67, 5.308, 22.881], [6.225, 1.844, 20.546], [3.419, 1.809, 22.885], [10.202, 6.962, 20.276], [11.398, 6.706, 18.554], [8.669, 8.808, 22.882], [4.998, 10.626, 20.276], [3.644, 5.306, 20.763], [8.983, 1.772, 20.677], [4.835, 10.559, 22.401], [6.083, 7.057, 23.985], [7.556, 7.057, 22.594], [4.836, 7.06, 22.401], [8.603, 6.956, 18.98], [9.026, 8.738, 14.933], [1.978, 8.808, 24.409], [8.121, 1.446, 16.928], [3.674, 1.85, 20.785], [9.389, 10.084, 16.606], [8.89, 5.152, 20.723], [8.975, 3.529, 18.685], [1.978, 1.807, 24.409], [11.43, 5.282, 20.657], [7.228, 5.306, 24.407], [6.077, 5.41, 20.19], [5.851, 7.607, 18.416], [2.429, 1.798, 18.805], [9.156, 10.442, 18.733], [7.365, 3.554, 12.714], [5.894, 4.13, 16.432], [10.244, 0.996, 15.348], [2.022, 1.842, 17.144], [4.146, 5.857, 16.653], [9.744, 6.166, 16.016], [1.185, 3.622, 18.724], [3.561, 0.192, 14.362], [7.834, 9.244, 13.44], [4.712, 7.518, 16.936], [5.835, 7.892, 15.664], [8.266, 7.007, 15.866], [9.278, 3.184, 16.494], [11.036, 9.162, 17.023], [7.668, 6.536, 14.333], [4.004, 0.899, 18.583], [5.041, 1.184, 14.422], [1.633, 0.582, 14.934], [5.654, 1.683, 12.747], [3.366, 8.717, 16.884], [1.664, 10.503, 19.021], [6.449, 3.399, 18.633]]}, "run_times": ["melt and quench of 2 cells with the learned potential PET-MAD, 64 runs (168 atoms): 3,523 to 6,731 s each on 4 vCPUs (AMD EPYC, Intel Xeon).", "r²SCAN relaxation, 121 runs (168 atoms): 166 to 1,417 s each on 16 vCPUs (AMD EPYC, Intel Xeon).", "HSE06 single point, 3 runs (168 atoms): 482 to 1,076 s each on 16 vCPUs (AMD EPYC, Intel Xeon)."]}